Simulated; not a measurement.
{"formula": "Cs3TcF7", "space_group": "P4/mbm", "property": "band gap", "method": {"name": "HSE06, without phonons or spin–orbit coupling", "program": "dft", "known_error": "In our one test on a magnet of a 4d or 5d metal HSE06's gap was about 2 eV wider than the measured one, and in 44 magnetic insulators of 3d metals it missed by 0.7 eV on average."}, "notes": ["The least direct gap is taken within one spin.", "Excitations within a partly filled d shell can absorb light far below this gap.", "The remaining notes are on the crystal's structure and ground state.", "r²SCAN can choose the wrong magnetic order, or give one to a crystal that really has none."], "caution": "The crystal's structure or ground state is in some doubt; see the notes after the results.", "structure": {"cell": {"a": 8.466, "c": 6.357}, "sites": [["Cs", "2a", 0, 0, 0], ["Cs", "4h", 0.1901, 0.6901, 0.5], ["Tc", "2d", 0, 0.5, 0], ["F", "2b", 0, 0, 0.5], ["F", "4g", 0.1621, 0.6621, 0], ["F", "8k", 0.3873, 0.8873, 0.2196]], "relaxed_in": "r²SCAN", "starting_structure": "a calculated one from the Alexandria database"}, "values": {"band_gap_eV": 4.48, "gap_type": "between opposite spins", "valence_top_at": "Z", "conduction_bottom_at": "Γ", "least_direct_gap_eV": 4.95, "least_direct_gap_at": "Γ"}, "ground_state": {"method": "r²SCAN", "program": "dft", "energy_above_hull_meV_per_atom": 0, "band_gap_eV": 2.86, "magnetic_order": "ferromagnetic", "kind_of_order_is_decided_in_this_method": false}, "notes_on_the_results": {"notes": ["The valence top is in the majority spin, and the conduction bottom in the other.", "The remaining notes are on the crystal's structure and ground state.", "The magnetic order is undecided, since the lowest states are too close to rank with confidence.", "The gap depends on the order: in r²SCAN and on the same k-points, another state, with opposed spins and no net moment, has a gap that is 0.07 eV wider."]}, "run_times": {"this_property": ["HSE06 single point with band energies (22 atoms, 16 k-points, bands at 3 k-points, spin-polarised): 64 s on 16 vCPUs (Intel Xeon)."]}}